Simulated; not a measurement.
{"molecule": "GeEt2", "what": "The cross section and rate for the ionisation of diethylgermanium by electrons, with its polarisability, in the gas", "formula": "C4H10Ge", "ligands": {"Et": "ethyl"}, "about": "Each species is calculated as one molecule in vacuum, in its lowest form found. Molecules are chosen to fill series, and some have never been made.", "series": ["The ions of MEt2, in the gas", "The ions of GeEtX, in the gas", "The ions of GeX2, in the gas", "The ions of GeHₙEt2, in the gas", "The ions of GeH₂₋ₙEtₙ, in the gas", "The ions of GeMe₂₋ₙEtₙ, in the gas", "The ions of GeEtₙ, in the gas", "The ions of GeEt2Clₙ, in the gas", "The ions of GeEt₂₋ₙClₙ, in the gas"], "method": {"structure": "The lowest form found of the neutral, a singlet, from starts that the learned potential OrbMol-v2 proposed. It was relaxed in ωB97X-D3(BJ), in PySCF.", "cross_section": "The binary-encounter-Bethe (BEB) model of Kim and Rudd (Phys. Rev. A 50, 3954), a formula with no fitted constant, on the binding and kinetic energies of Hartree–Fock orbitals from PySCF 2.15.1. Those are in def2-TZVP. The level with the largest share (96%) of the orbital that ωB97X-D3(BJ)'s ion lacks is moved to ωB97M-V's vertical ionisation energy, as is any that lies above that, and the others keep Hartree–Fock's energies, which are often too deep. The rates depend strongly on those levels, so they're rougher than the peak. It's the total over all the ions that a collision gives, but leaves out excitation followed by autoionisation. Orbitals of like energies are listed together. Atoms beyond Ne have that basis uncontracted, and SBKJC core potentials, after Huo and Kim (Chem. Phys. Lett. 319, 576). Ionisation from those cores is left out.", "on_G₀W₀'s_levels": "The same sum, on ωB97X-D3(BJ)'s orbitals in that basis, with their binding energies from PySCF's G₀W₀ (density-fitted, by analytic continuation), and with no level moved. Each estimates a band of the photoelectron spectrum, without spin–orbit coupling, though beyond about 20 eV a real band often breaks up into satellites. Levels that DFT puts deeper than 40 eV only keep DFT's energies, and are marked so. A level's make-up is Löwdin's, in the free atoms' orbitals.", "dipole_and_polarisability": "ωB97M-V without its VV10 term, in PySCF, with all electrons in x2c-TZVPPall and diffuse functions. The polarisability is the electronic part alone, from the dipole in small static fields."}, "checks_against_measurements": ["On 13 measured peak cross sections of main-group molecules (etchants, CO2 and halides of Si, Ga, Ge and Sn), BEB on Hartree–Fock's levels is off by a mean of 1.54 Å² (20.6%), and it misses the limits that were set beforehand (20% in values, 50% in their differences, and 85% of those with the right sign). Its mean signed error is -9.8%, and its largest is 3.71 Å². Its differences between related molecules are 38% off, and 10 of the 11 that are clearly not zero have the right sign. On those 13, BEB on G₀W₀'s levels is off by 22.7%, and misses the limits too. On 7 more (alcohols, oxides of nitrogen and C2H2), which are too few to judge, the two are off by 12.5% and 20.6%, or 16.1% and 19.5% with a rough value for SiMe4.", "The rates, and the cross sections away from the peak, aren't checked.", "On 240 measured photoelectron bands up to 20 eV, of 50 small closed-shell molecules with no metal (matched in order), G₀W₀ is off by a mean of 0.24 eV (1.6%) and at most 1.0 eV, which passes the limit of 3% that was set beforehand. On 58 measured first bands of closed shells, many with heavy atoms, G₀W₀ is off by a mean of 0.15 eV (1.3%) and at most 0.5 eV, which passes the limit of 3% that was set beforehand. Radicals' aren't checked.", "On 16 measured polarisabilities (of hydrides, halides, three metallocenes and OsO4), ωB97M-V is off by a mean of 0.31 Å³ (3.6%), which passes the limit of 6% that was set beforehand, as do its trends. It had no case like this one, so this counts as unchecked."], "vertical_ionisation_energy_eV": {"ωB97M-V": 7.98, "PBE0-D3(BJ)": 7.86, "r²SCAN-D4": 7.84, "B2GP-PLYP-D3(BJ)": 7.97, "CCSD(T)": 8.12}, "Hartree–Fock_orbitals_[binding_eV,kinetic_eV,electrons]": [[8.1, 17.9, 2, "moved to the ionisation energy"], [10.3, 29.1, 2], [13.0, 28.1, 2], [13.3, 27.8, 2], [13.6, 31.4, 2], [13.8, 26.6, 2], [14.7, 29.1, 2], [15.6, 24.5, 2], [16.2, 23.6, 4], [17.1, 18.0, 2], [22.1, 34.1, 2], [23.2, 30.3, 2], [27.5, 33.6, 4], [305.1, 435.9, 8]], "BEB_cross_section_Å²": {"8 eV": 0.00566, "10 eV": 0.649, "12 eV": 1.46, "15 eV": 2.97, "20 eV": 6.41, "30 eV": 11.2, "50 eV": 14.8, "70 eV": 15.2, "100 eV": 14.5, "200 eV": 11.1, "500 eV": 6.36, "1000 eV": 3.81}, "its_peak": {"eV": 67, "Å²": 15.3}, "BEB_rate_coefficient_for_Maxwellian_electrons_m³_per_s": {"kT = 2 eV": {"value": 7.9e-16, "with_the_methods'_highest_and_lowest_ionisation_energies": [7.3e-16, 8.6e-16]}, "kT = 3 eV": {"value": 4.8e-15, "with_the_methods'_highest_and_lowest_ionisation_energies": [4.5e-15, 5e-15]}, "kT = 5 eV": {"value": 2.5e-14, "with_the_methods'_highest_and_lowest_ionisation_energies": [2.5e-14, 2.6e-14]}, "kT = 10 eV": {"value": 1.2e-13, "with_the_methods'_highest_and_lowest_ionisation_energies": [1.2e-13, 1.2e-13]}}, "on_G₀W₀'s_levels": {"G₀W₀_levels_[binding_eV,kinetic_eV,electrons,make-up]": [[8.1, 19.4, 2, "48% Ge 4p, 22% C 2p"], [9.7, 29.8, 2, "63% C 2p, 20% Ge 4p"], [12.3, 28.7, 2, "51% C 2p, 47% H 1s"], [12.6, 28.2, 2, "54% C 2p, 43% H 1s"], [12.7, 32.1, 2, "71% C 2p, 26% H 1s"], [13.1, 27.2, 2, "57% C 2p, 31% H 1s"], [13.7, 29.8, 2, "71% C 2p, 20% H 1s"], [14.6, 24.8, 2, "66% C 2p, 27% H 1s"], [15.1, 24.0, 4, "64% C 2p, 30% H 1s"], [15.9, 18.0, 2, "51% C 2p, 34% Ge 4s"], [19.8, 35.1, 2, "39% C 2s, 37% H 1s"], [20.6, 30.6, 2, "36% C 2s, 31% H 1s"], [23.9, 34.3, 4, "60% C 2s, 28% H 1s"], [279.2, 435.5, 8, "99% C 1s", "DFT's"]], "BEB_cross_section_Å²": {"10 eV": 0.587, "12 eV": 1.43, "15 eV": 3.31, "20 eV": 7.25, "30 eV": 12.5, "50 eV": 16.3, "70 eV": 16.7, "100 eV": 15.8, "200 eV": 12.0, "500 eV": 6.84, "1000 eV": 4.09}, "its_peak": {"eV": 66, "Å²": 16.7}, "BEB_rate_coefficient_for_Maxwellian_electrons_m³_per_s": {"kT = 2 eV": 7.9e-16, "kT = 3 eV": 5.1e-15, "kT = 5 eV": 2.8e-14, "kT = 10 eV": 1.3e-13}, "agreement": "Its first level, at 8.14 eV, is 2% above ωB97M-V's vertical ionisation energy. Its peak is 10% above that on Hartree–Fock's levels, and its rate at kT = 3 eV is 6% above theirs."}, "in_ωB97M-V": {"dipole_moment_D": 0.9, "mean_polarisability_Å³": 13.4}, "atoms_in_ωB97X-D3(BJ)_Å": "Ge 0.000 0.000 0.000; C 1.954 -0.154 -2.245; C 0.462 -0.243 -1.919; H 2.155 -0.234 -3.326; H 2.382 0.801 -1.898; H 2.521 -0.956 -1.745; H -0.104 0.552 -2.447; H 0.022 -1.190 -2.279; C -2.768 -0.288 1.064; C -1.904 -0.548 -0.171; H -3.799 -0.663 0.943; H -2.835 0.789 1.286; H -2.342 -0.772 1.958; H -2.335 -0.080 -1.075; H -1.865 -1.631 -0.404", "run_times": ["ωB97X-D3(BJ) relaxations of a neutral species, with its vibrations, and its single points in four functionals and with spin–orbit coupling, and its ions at that structure, its Hartree–Fock orbitals and its dipole in small fields, in PySCF (15 atoms): 581 s on 4 vCPUs (AMD EPYC).", "ωB97X-D3(BJ) single points of a neutral and its cation, with the neutral's Hartree–Fock orbitals and G0W0 levels, in PySCF (15 atoms): 87 s on 4 vCPUs (Intel Xeon)."]}